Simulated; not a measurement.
{"formula": "RbVF3", "space_group": "Pm-3m", "property": "electronic permittivity and Born charges", "method": {"name": "HSE06 perturbation theory, with the ions held, on the structure from r²SCAN+U (U = 1 eV on V), in its magnetic order", "program": "dft", "known_error": "In our tests of HSE06 on 15 magnetic insulators, beside four in which it gave no value or didn't finish, the electronic permittivity was typically 6% from the measured one, and no crystal's mean error was much over 10%, except in two compounds of Eu, whose values were 20 and 51% too high."}, "notes": ["The indices and the reflectance, at normal incidence, hold well below the gap and above the vibrations, and the polarisability is by Clausius and Mossotti's relation.", "Tensors have x along a and y in the plane of a and b, and a Born tensor is that of the atom at its site's listed position, with a row for each direction of the field.", "The structure's stability wasn't tested in HSE06.", "The remaining notes are on the crystal's structure and ground state.", "In our tests on five chlorides and bromides, the gap in r²SCAN with a U was up to 1.5 eV too narrow. We have tested no fluoride, whose gap may be several eV too narrow.", "r²SCAN+U can choose the wrong magnetic order, or give one to a crystal that really has none."], "values": {"electronic_permittivity": 2.35, "refractive_index": 1.53, "principal_refractive_indices": [1.532, 1.532, 1.532], "birefringence": 0.0, "reflectance_below_the_gap": 0.044, "electronic_polarisability_Å3_per_formula_unit": 5.43, "electronic_permittivity_tensor": [[2.35, 0, 0], [0, 2.35, 0], [0, 0, 2.35]], "born_charges_e": [{"site": "Rb", "mean": 1.28}, {"site": "V", "mean": 2.16}, {"site": "F", "mean": -1.15, "tensor": [[-1.81, 0, 0], [0, -0.82, 0], [0, 0, -0.82]]}]}, "structure": {"cell": {"a": 4.188}, "sites": [["Rb", "1a", 0, 0, 0], ["V", "1b", 0.5, 0.5, 0.5], ["F", "3c", 0, 0.5, 0.5]], "relaxed_in": "r²SCAN+U (U = 1 eV on V)", "starting_structure": "a measured one from the Crystallography Open Database"}, "ground_state": {"method": "r²SCAN+U", "program": "dft", "energy_above_hull_meV_per_atom": 0, "magnetic_order": "antiferromagnetic"}, "run_times": {"this_property": ["HSE06 single point (10 atoms, 16 k-points, spin-polarised): 13 s on 16 vCPUs (Intel Xeon).", "HSE06 DFPT permittivity and Born charges with their ground state (10 atoms, 16 k-points, further k-points of its own for the field's response, spin-polarised): 58 s on 16 vCPUs (Intel Xeon).", "Together these used 19 vCPU-minutes."]}}